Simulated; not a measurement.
{"formula": "KEuP3O9", "space_group": "P-6c2", "property": "band gap and magnetic moments under pressure", "method": {"name": "r²SCAN, from cells of slightly less and more volume with the shape and atoms relaxed, at 0 K", "program": "dft", "known_error": "In our tests of r²SCAN on nine mostly stiff crystals without moments, the gap's dE/d ln V was on average 1.0 eV from the measured one and its dE/dP 7 meV per GPa, though a soft crystal's error per GPa can be many times that, and those tests say nothing of a magnet's slopes."}, "notes": ["The remaining notes are on the crystal's structure and ground state.", "r²SCAN can make the volume of a compound of divalent Eu 5% too small.", "r²SCAN puts europium's filled 4f states too high, so the real gap may be much wider than r²SCAN's.", "r²SCAN can choose the wrong magnetic order, or give one to a crystal that really has none."], "caution": "Some of these results are doubtful; see the notes after them.", "structure": {"cell": {"a": 6.933, "c": 10.7}, "sites": [["K", "2a", 0, 0, 0], ["Eu", "2c", "1/3", "2/3", 0], ["P", "6k", 0.4304, 0.0746, 0.25], ["O", "6k", 0.449, 0.3142, 0.25], ["O", "12l", 0.0401, 0.3649, 0.1306]], "relaxed_in": "r²SCAN", "starting_structure": "a guess, made by putting other elements into another crystal's structure, and relaxing or resizing it with learned potentials"}, "values": {"gap_slope_with_pressure_meV_per_GPa": -18.6, "gap_slope_with_log_volume_eV": 0.78, "least_direct_gap_slope_with_log_volume_eV": 0.76, "log_moment_slope_with_log_volume": 0.0, "hydrostatic_bulk_modulus_GPa": 41.6}, "ground_state": {"method": "r²SCAN", "program": "dft", "energy_above_hull_meV_per_atom": 38, "band_gap_eV": 0.39, "magnetic_order": "ferromagnetic", "kind_of_order_is_decided_in_this_method": false}, "notes_on_the_results": {"notes": ["With 1% less and more volume (steps of 0.01 in ln V), and the shape and atoms relaxed, in the same magnetic order, the pressure changes by +0.43 and −0.40 GPa, which is a bulk modulus of 41.6 GPa. Each 1% of volume changes a by 0.36% and c by 0.28%.", "The r²SCAN gap changes by −8 meV when squeezed and by +7 meV when stretched, so dE/d ln V is 0.78 eV and dE/dP is −18.6 meV per GPa.", "The gap stays direct, so the least direct gap has nearly the same slope.", "The integral of the spin density's size, which is 0.51 μB per atom, changes by 0.00% when squeezed and by 0.00% when stretched, so d ln m/d ln V is 0.00. The net moment doesn't change.", "A slope of under 1 eV in the volume is within the method's error, so even its sign is unsure.", "The remaining notes are on the crystal's structure and ground state.", "Going by its formulas, the lowest mixture of competing phases holds more trivalent Eu than the crystal does. r²SCAN binds that ion too weakly, and so puts the crystal too low against that mixture.", "The magnetic order is undecided, since the lowest states are too close to rank with confidence.", "The gap depends on the order: in r²SCAN and on the same k-points, another state, with opposed spins and no net moment, has a gap that is 0.07 eV wider."]}, "run_times": {"this_property": ["r²SCAN relaxation in a fixed cell, 7 runs (28 atoms, 108 k-points, spin-polarised): from 18 s (1 step) to 49 s (5 steps) on 16 vCPUs (AMD EPYC), summing to 3.9 min.", "r²SCAN single point with band energies, 3 runs (28 atoms, 108 k-points, bands at 35 k-points, spin-polarised): 28 to 36 s each on 16 vCPUs (AMD EPYC), summing to 93 s.", "Together these used 87 vCPU-minutes."]}}